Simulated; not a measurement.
{"formula": "Nb9VO25", "space_group": "I-4", "property": "surface energy and band edges", "of": {"face": "(1 2 1)", "terminations": ["2 O, with 2 O at 0.54 Å, Nb3O4 at 1.09 Å and Nb3O3 at 1.41 Å beneath it as cut", "O, with O at 0.84 Å, O at 1.10 Å and Nb3O3 at 1.66 Å beneath it as cut"]}, "method": {"name": "r²SCAN on a slab", "program": "dft"}, "notes": ["The cut isn't flat, but goes round some atoms.", "The cut breaks 9.2 Nb–O (1.91 to 2.10 Å) bonds per nm², for the two new faces together.", "The slab's two sides differ, so its energy and stress are their means, and any pair of numbers is in the order of the terminations.", "The slab is bare and stoichiometric. A learned potential (PET-OMat) chose its cut.", "The remaining notes are on the crystal's structure and ground state.", "In our tests on thirteen oxides of pentavalent V, the gap in r²SCAN was from 13% narrower than the measured one to 30% wider, and more often wider."], "caution": "Some of these results are doubtful; see the notes after them.", "structure": {"cell": {"a": 15.79, "c": 3.818}, "sites": [["Nb", "2a", 0, 0, 0], ["Nb", "8g", 0.106, 0.2183, 0.0002], ["Nb", "8g", 0.1161, 0.6752, 0.992], ["V", "2c", 0, 0.5, 0.25], ["O", "2b", 0, 0, 0.5], ["O", "8g", 0.012, 0.7204, 0.9924], ["O", "8g", 0.0515, 0.116, 0.0013], ["O", "8g", 0.055, 0.4271, 0.4894], ["O", "8g", 0.112, 0.2513, 0.4979], ["O", "8g", 0.1473, 0.6584, 0.5012], ["O", "8g", 0.1764, 0.783, 0.0076]], "relaxed_in": "r²SCAN", "starting_structure": "a calculated one from the Materials Project", "slab": {"atoms": 210, "thickness_A": 20.2, "surface_cell": {"a": 11.33, "b": 12.55, "gamma": 85.6}}}, "values": {"mean_surface_energy_J_per_m2": null, "ionisation_energy_eV": null, "electron_affinity_eV": null}, "ground_state": {"method": "r²SCAN", "program": "dft", "energy_above_hull_meV_per_atom": 0, "magnetic_order": "none"}, "notes_on_the_results": {"notes": ["As cut, the slab has an electric field inside, from a polar cut or from charge that passes between its sides, and it wasn't relaxed. Another termination of this face needn't have one. Such a field tilts a slab's levels, and makes its energy depend on its thickness. So its figures are unreliable, and none is given as a value."], "on_the_method": {"known_error": "None applies, since it gives no value."}}, "run_times": {"this_property": ["The learned potential PET-OMat, first guess at the structure, which DFT may not use (35 atoms): 14 s on 4 vCPUs (AMD EPYC).", "The learned potential PET-OMat, screening and relaxations of candidate slabs, 7 runs: from 11 s (at most 128 atoms) to 7.9 min (at most 200 atoms, 5 faces) on 16 vCPUs, summing to 33 min.", "r²SCAN relaxation in a fixed cell, 7 runs (cell with vacuum): from 53 s (70 atoms, 10 k-points, 8 steps) to 17 min (175 atoms, 20 k-points, 14 steps) on 16 vCPUs (AMD EPYC), summing to 31 min.", "r²SCAN single point, 21 runs: from 15 s (70 atoms, 4 k-points, cell with vacuum) to 11 min (175 atoms, 25 k-points, cell with vacuum) on 16 vCPUs (AMD EPYC), summing to 53 min.", "r²SCAN single point, 4 runs (35 atoms): from 44 s (28 k-points) to 72 s (48 k-points) on 4 vCPUs (AMD EPYC), summing to 3.9 min.", "r²SCAN single point, 2 runs (210 atoms, 25 k-points, cell with vacuum): 9.2 to 10 min each on 32 vCPUs (AMD EPYC).", "r²SCAN single point with band energies, 2 runs (105 atoms, 12 k-points, bands at 21 k-points, cell with vacuum): 2.8 to 3.5 min each on 16 vCPUs (AMD EPYC).", "r²SCAN single point with band energies (35 atoms, 24 k-points, bands at 1 k-point): 25 s on 4 vCPUs (AMD EPYC).", "HSE06 single point with band energies (35 atoms, 24 k-points, bands at 3 k-points): 2.2 min on 16 vCPUs (Intel Xeon).", "HSE06 single point, 3 runs (cell with vacuum): from 1.8 min (70 atoms, 4 k-points) to 11 min (105 atoms, 6 k-points) on 16 vCPUs (AMD EPYC), summing to 15 min.", "Together these used 48 vCPU-hours.", "These runs were for 8 cuts of its faces together."]}}